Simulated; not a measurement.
{"formula": "CdInPSe", "space_group": "R3m", "property": "point defect", "of": {"defect": "interstitial H"}, "method": {"name": "HSE06 supercell at one k-point, with the atoms held where r²SCAN+rVV10 left them after a search in PBEsol, and corrected for its size", "program": "VASP 6.6.1, with our DFT code for the band gap and the permittivities, and pydefect 0.10.1 for the correction", "known_error": "Hydrogen's levels were 0.09 eV from measured ones on average in eight semiconductors."}, "notes": ["Charges from +1 to −1 were calculated, in a supercell of 48 atoms whose images lie 11.2 Å apart. There, at one mean-value k-point, away from Γ, VASP relaxed eleven defect structures with PBEsol, and then, with r²SCAN+rVV10, the best at each charge that the defect held. A relaxation stops, often at its first step in the second functional, once it is predicted to gain under 4 meV more in the first or 8 meV in the second, and that gain is counted. One that runs out of steps may have up to 50 meV left. The size correction (after Kumagai and Oba) uses a static permittivity of 11.3 to 11.4 by axis.", "Only its likeliest places were calculated, so a lower one may have been missed. Only the nearest neighbours are listed, so longer bonds may be left out.", "A shallow level's depth isn't the hybrid's own, since the model takes its mass and permittivity from the study in r²SCAN."], "caution": "Some of these results are doubtful; see the notes after them.", "structure": {"cell": {"a": 4.211, "c": 20.953}, "sites": [["Cd", "3a", 0, 0, 0], ["In", "3a", 0, 0, 0.4903], ["P", "3a", 0, 0, 0.1207], ["Se", "3a", 0, 0, 0.6165]], "relaxed_in": "r²SCAN+rVV10", "starting_structure": "a calculated one, made by putting other elements into a structure from the Materials Project or the Crystallography Open Database and relaxing it with the learned potential PET-OMat"}, "values": {"host_band_gap_eV": 1.36, "stable_charges": [1, 0], "transition_levels": [{"charges": "+1/0", "above_valence_band_eV": 1.35, "below_conduction_band_eV": 0.01, "kind": "shallow donor"}]}, "ground_state": {"method": "r²SCAN+rVV10", "program": "our DFT code", "energy_above_hull_meV_per_atom": 18, "magnetic_order": "none"}, "notes_on_the_results": {"notes": ["VASP then ran HSE06 on three of the defect's structures and on the perfect cell, with the atoms held. Those are the states that were stable in r²SCAN or might become so, and the hybrid hasn't tested any other charge. The valence-band top is the perfect cell's highest level, moved by r²SCAN's step from its k-point to the true top, and the gap of 1.4 eV is HSE06's by our DFT code.", "As the Fermi level rises through the gap, the defect's charge goes from +1 to 0. (+1/0) is shallow: no deeper state of its electron was found, and a hydrogen-like model with a calculated band mass of 0.098 free-electron masses binds it by roughly 0.01 eV. No negative state was found to be stable in the gap (though the crossing (+1/−1) lies only 0.21 eV inside the conduction band).", "Counting from the valence-band top, the study from r²SCAN+rVV10's energies, in the same gap, has (+1/0) shallow, about 0.01 eV from the conduction-band bottom by a hydrogen-like model.", "At a charge of +1, it has 1 P at 1.43 Å.", "In HSE06 some of the charge is in a band at a charge of 0, so that state is left out.", "These further numbers aren't settled. A state at a charge of 0 isn't counted, since some of the charge is in a band. If it is counted, then by HSE06's own states, at +1, 0 and −1, (+1/0) lies 0.87 eV inside the conduction band. The energy of so spread an electron depends on the cell. At its one k-point, the perfect crystal's lowest empty level lies 1.11 eV above the conduction-band bottom, and the electron gains up to 0.10 eV by exchange with itself.", "The remaining notes are on the crystal's structure and ground state.", "At its size, the gap in r²SCAN+rVV10 is typically 20 to 40% too narrow, by our tests, and can be under half the real one."]}, "run_times": {"this_property": ["Our DFT code, r²SCAN single point, 2 runs (4 atoms): 6 s (108 k-points) and 8 s (392 k-points) on 4 vCPUs (AMD EPYC).", "Our DFT code, r²SCAN single point with band energies, 5 runs (4 atoms): from 7 s (242 k-points, bands at 12 k-points) to 17 s (242 k-points, bands at 150 k-points) on 4 vCPUs (AMD EPYC), summing to 50 s.", "Our DFT code, HSE06 single point with band energies (4 atoms, 196 k-points, bands at 1 k-point): 36 s on 16 vCPUs (AMD EPYC).", "Our DFT code, r²SCAN DFPT Γ-point phonons, permittivity and Born charges with their ground state (4 atoms, 242 k-points, 1,323-point k-mesh for the density and further k-points of its own for the field's response): 41 s on 16 vCPUs (AMD EPYC).", "pydefect, finite-size charge corrections, 13 runs: 2 to 3 s each on 4 vCPUs, summing to 32 s.", "Its runs, timed or not, include those on the perfect crystal, and the semilocal search for the defect's structures."]}}